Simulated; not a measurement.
{"reaction": "[SiO(OH)₃]⁻ + C₇H₆O₃ ⇌ [Si(C₇H₄O₃)(OH)₃]⁻ + H₂O", "what": "Exchange of hydroxide, oxide or water for C₇H₆O₃, to give Si(IV) with 1 × salicylate, at a net charge of −1", "ligand": {"name": "salicylate", "as_a_neutral_molecule": "C₇H₆O₃", "SMILES_without_its_movable_protons,_and_with_its_donors_numbered": "[O-:1]c1ccccc1C([O-:2])=[O:3]"}, "about": "An equilibrium in water at 25 °C and infinite dilution, of the sort that decides what wet etches, cleans and polishes dissolve and keep in solution. A complex here has one central atom, and is given in its lowest form found, with whatever number of bound waters that has. Ions and ligands are crossed to fill series, so many of these species would really precipitate, polymerise or react further, or form too slowly to be seen, and none of that is considered.", "series": ["Exchange of hydroxide, oxide or water for C₇H₆O₃, to give M(IV) with 1 × salicylate, at a net charge of −1", "Exchange of hydroxide, oxide or water for L, with a charge of 0, to give Si(IV) with 1 × L, at a net charge of −1", "Exchange of hydroxide, oxide or water for C₇H₆O₃, to give Si(IV) with n × salicylate, at a net charge of −1", "Exchange of hydroxide, oxide or water for C₇H₆O₃, to give Si(IV) with 1 × salicylate, at a net charge of q"], "method": {"solvent": "There are two models of the water, both inside a continuum. The fuller one gives each solute 12 explicit outer waters, beyond any that are bound to its centre. The other has no outer waters. The continuum has no hydrogen bonds, and hydrates small or highly charged ions too weakly, so without outer waters a reaction that neutralises charge is often too favourable by many powers of ten.", "structures": "The learned potential OrbMol-v2, with a cheap continuum and corrections from DFT, searched the number of bound waters, the donors, the protons' places, the shape and the conformation. The lowest forms were then relaxed in B3LYP-D4 by PySCF, in C-PCM water with SMD's radii, with def2-SVP on H to F, def2-TZVP on heavier atoms (less the main groups' f functions), and diffuse functions on N, chalcogens and halogens. They were ranked by their free energy in ωB97M-V, the main method, less 8 kJ/mol for each bound water, which is our estimate of its gain from outer waters. The lowest was given outer waters, as were any close second and any likely form with one or two more bound waters, which may last only among outer ones. The lowest of those was then taken, by that method and the potential's vibrations, or by DFT's own where those were in doubt. It's used in every method. The model with no outer waters uses the form from which that cluster was begun, which needn't be its own lowest. Except under its clusters, a species is described below as it is with no outer waters.", "outer_waters": "The learned potential searched about 250 arrangements of the outer waters on that form, and B3LYP-D4 relaxed the whole of the likeliest cluster in which the solute keeps its protons and ligands. Its vibrations are from one-sided differences of DFT's forces, less the potential's estimate of their anharmonic error. A solute X has the chemical potential of X(H₂O)₁₂, less that of (H₂O)₁₂ at a twelfth of the liquid's concentration. One minimum so stands for the liquid's many arrangements. Bound waters may come off as it relaxes, which leaves more than 12 outer ones, and those further ones are subtracted at water's own chemical potential. The solute's conformation isn't searched again among the waters, so it may keep an inner hydrogen bond that they would really open. A free ligand, or an ion with only water's ligands, usually has the mean of two or three independent searches. Any CCSD(T) value with outer waters is ωB97M-V's, plus what CCSD(T) changes in the reaction without them, in which each proton is for this counted as H₃O⁺ less H₂O. There is none if a species has another form among the waters.", "free_energies": "All methods share the terms for nuclear motion: a rigid rotor with B3LYP-D4's unscaled harmonic vibrations, from differences of its forces, with Grimme's free-rotor entropy for modes under about 100 cm⁻¹. Small imaginary wavenumbers, which waters' nearly free turns often give, count as real. The terms include the spin's multiplicity and the symmetry number, which for a complex and its clusters is that of its donors on the nearest ideal polyhedron, halved if it's chiral and its ligand isn't. A linear complex has the whole molecule's, if that is larger. Other forms, conformers and orbital degeneracy aren't counted. Solutes are at 1 mol/L, and water is the pure liquid.", "energies": "Final energies are single points by PySCF, in the def2-TZVPD basis with density fitting, in SMD's continuum of water at 25 °C, with SMD18's radii for Br and I and at least 2 Å for each metal. Elements past Kr have def2's scalar-relativistic core potentials, and there is no other relativity, no spin–orbit coupling and no counterpoise correction. The second continuum is C-PCM, with 1.2 times the van der Waals radii (1.32 Å for H, and at least 2.4 Å for metals) and no surface tensions. The values in a vacuum are on the same structures. There most ions with two or more negative charges don't bind their last electrons, which only the basis holds in. CCSD(T) is a composite estimate of its basis limit in a vacuum, with ωB97M-V's solvation energy added: Hartree–Fock in quadruple zeta, MP2's correlation extrapolated from triple and quadruple zeta (both by PySCF), and Psi4's DLPNO-CCSD(T) less its local MP2 in triple zeta, with its normal cut-offs, but for a tight one on pairs and looser ones on triples. The bases are jun-cc-pV(n+d)Z for H, B to F and Al to Cl, cc-pwCVnZ for the d block, and aug-cc-pwCVnZ less its highest diffuse shell for the heavier p block, with core potentials from Cu on. The d block's outer cores and the heavier p block's d shells are correlated, and other cores are frozen. On 14 small reactions of ours, the local approximation was 0.014 eV (0.6% of their mean size) from canonical CCSD(T) on average, and at most 0.04 eV (3%), and bound every complex a little too weakly.", "water": "With outer waters, a water molecule's chemical potential is the step from (H₂O)₁₂ to (H₂O)₁₃, by the means of about 16 searches of each. Without them, it's that of one molecule in the continuum, at 55.34 mol/L.", "properties": "Charges, spins and Wiberg's bond orders are of ωB97M-V's orbitals in SMD, in intrinsic atomic orbitals that are built on the free atoms' Hartree–Fock orbitals. The frontier levels are that calculation's too, where the lowest empty one is often a diffuse state, and the dipole is about the centre of mass.", "tests": "Of 464 species that were searched again with twice the starts, 13 came out over 14 kJ/mol lower with outer waters, which is 2.5 powers of ten in a constant, and 13 as much higher. The largest fall was 25 kJ/mol. Of 925 searches of outer waters on ions that had several, 1 ended over 25 kJ/mol above their middle one, or the lower of two. Such a stray is left out, but wouldn't be noticed in a complex with a ligand, which nearly always has only one. In 189 reactions with no outer waters, ωB97M-V/def2-QZVPPD was 2.9 kJ/mol from the main method on average (4.2% of their free energies' mean size). In 189 reactions with no outer waters, ωB97M-V by Psi4 was 0.9 kJ/mol from the main method on average (1.3% of their free energies' mean size).", "runs": "The runs below include those on rival forms, whose warnings needn't apply to the forms that are used."}, "results": [{"model": "with 12 outer waters", "equation": "[SiO(OH)₃]⁻ + C₇H₆O₃ ⇌ [Si(C₇H₄O₃)(OH)₃]⁻ + H₂O", "known_error": "We found too few measured constants of this sort to check it. As a rough guide, this is the check of our binding constants. Against 553 binding constants that were measured, or follow from measured constants, ωB97M-V's values with 12 outer waters were 2.5 powers of ten off on average (50% of their mean size), with a mean error of +1.8.", "scatter": "Independent searches of one solute's outer waters scatter by about 6 kJ/mol, which here is a standard deviation of about 1.4 in the value.", "log₁₀ K of exchange": {"ωB97M-V": 1.9, "PBE0-D3(BJ)": -0.1, "r²SCAN-D4": -0.1, "CCSD(T)": 2.4}, "agreement": "The 4 methods differ in sign, and span 2.5, or 132% of ωB97M-V's value. They share the structures and the model of the water, whose errors aren't in that spread."}, {"model": "with no outer waters", "equation": "[SiO(OH)₃]⁻ + C₇H₆O₃ ⇌ [Si(C₇H₄O₃)(OH)₃]⁻ + H₂O", "known_error": "We found too few measured constants of this sort to check it. As a rough guide, this is the check of our binding constants. Against 553 binding constants that were measured, or follow from measured constants, ωB97M-V's values with no outer waters were 9.3 powers of ten off on average (185% of their mean size), with a mean error of +9.3.", "log₁₀ K of exchange": {"ωB97M-V": 5.1, "PBE0-D3(BJ)": 4.5, "r²SCAN-D4": 4.4, "LC-ωPBE-D3(BJ)": 5.6, "CCSD(T)": 5.6}, "agreement": "The 5 methods agree in sign, and span 1.2, or 24% of ωB97M-V's value. They share the structures and the model of the water, whose errors aren't in that spread.", "in_another_continuum": {"ωB97M-V in C-PCM": 7.1}}], "free_energy's_parts_kJ_per_mol": {"ωB97M-V energy in a vacuum": -116.0, "ωB97M-V SMD solvation": 63.7, "B3LYP-D4 nuclear motion, with spin and symmetry": 23.2, "total with no outer waters": -29.1, "ωB97M-V change to the model with outer waters": 18.3, "total with 12 outer waters": -10.8}, "species": [{"species": "[SiO(OH)₃]⁻", "spin": "singlet", "coordination_number": 4, "shape": "tetrahedral", "bonds_to_the_centre": [{"donor": "O", "B3LYP-D4_lengths_Å": [1.571], "ωB97M-V_bond_orders": [1.11]}, {"donor": "OH", "B3LYP-D4_lengths_Å": [1.67, 1.67, 1.68], "ωB97M-V_bond_orders": [0.67, 0.67, 0.66]}], "ωB97M-V_charges_e": {"Si": 1.86, "OH, on average": -0.54, "O": -1.24}, "most_positive_proton": {"on": "O", "ωB97M-V_charge_e": 0.41, "B3LYP-D4_bond_length_Å": 0.968}, "ωB97M-V_levels_eV": {"highest filled": -9.656, "lowest empty": 0.748}, "ωB97M-V_dipole_D": 3.57, "ωB97M-V_SMD_solvation_energy_kJ_per_mol": -329.1, "CCSD_T1_diagnostic": 0.0133, "B3LYP-D4_zero_point_energy_kJ_per_mol": 117.5, "symmetry_number": 3, "searched": {"relaxations by the learned potential": 264, "constitutions ranked by DFT": 7, "forms that DFT began to relax": 6}, "other_forms": [{"form": "[Si(OH)₅]⁻", "spin": "singlet", "shape": "trigonal bipyramidal", "donors": {"OH": 5}, "free_energy_above_it_with_no_outer_waters_kJ_per_mol": {"ωB97M-V": 16.2, "PBE0-D3(BJ)": 18.6, "r²SCAN-D4": 14.7, "LC-ωPBE-D3(BJ)": 17.8}}], "forms_compared_with_outer_waters": {"about": "Each is from its own search, and as DFT left it. Their free energies are by ωB97M-V and the learned potential's vibrations, and are unsure by about 10 kJ/mol. ", "forms": [{"form": "[SiO(OH)₃]⁻", "spin": "singlet", "shape": "tetrahedral", "donors": {"OH": 3, "O": 1}, "free_energy_kJ_per_mol": 0}, {"form": "[Si(OH)₅]⁻", "spin": "singlet", "shape": "trigonal bipyramidal", "donors": {"OH": 5}, "free_energy_kJ_per_mol": 39}]}, "its_clusters_with_outer_waters": [{"hydrogen_bonds_given_to_the_outer_waters": 3, "hydrogen_bonds_taken_from_them": 6, "ωB97M-V_charge_on_them_e": -0.25, "B3LYP-D4_bonds_to_the_centre_Å": {"O": [1.594], "OH": [1.651, 1.658, 1.659]}, "ωB97M-V_chemical_potential_less_that_with_no_outer_waters_kJ_per_mol": -25.1}, {"hydrogen_bonds_given_to_the_outer_waters": 3, "hydrogen_bonds_taken_from_them": 6, "ωB97M-V_charge_on_them_e": -0.25, "B3LYP-D4_bonds_to_the_centre_Å": {"O": [1.597], "OH": [1.651, 1.655, 1.659]}, "ωB97M-V_chemical_potential_less_that_with_no_outer_waters_kJ_per_mol": -25.3}]}, {"species": "C₇H₆O₃", "spin": "singlet", "the_ligands'_movable_protons_are_on": {"phenolic O": 1, "carboxyl O": 1}, "most_positive_proton": {"on": "O", "ωB97M-V_charge_e": 0.435, "B3LYP-D4_bond_length_Å": 0.976}, "ωB97M-V_most_negative_donor's_charge_e": -0.59, "ωB97M-V_levels_eV": {"highest filled": -8.823, "lowest empty": 0.393}, "ωB97M-V_dipole_D": 3.48, "ωB97M-V_SMD_solvation_energy_kJ_per_mol": -26.5, "CCSD_T1_diagnostic": 0.0147, "B3LYP-D4_zero_point_energy_kJ_per_mol": 313.2, "symmetry_number": 1, "searched": {"relaxations by the learned potential": 176, "constitutions ranked by DFT": 2, "forms that DFT began to relax": 3}, "its_clusters_with_outer_waters": [{"hydrogen_bonds_given_to_the_outer_waters": 1, "hydrogen_bonds_taken_from_them": 3, "ωB97M-V_charge_on_them_e": -0.01, "ωB97M-V_chemical_potential_less_that_with_no_outer_waters_kJ_per_mol": 15.4}, {"hydrogen_bonds_given_to_the_outer_waters": 1, "hydrogen_bonds_taken_from_them": 3, "ωB97M-V_charge_on_them_e": 0.0, "ωB97M-V_chemical_potential_less_that_with_no_outer_waters_kJ_per_mol": 11.0}, {"hydrogen_bonds_given_to_the_outer_waters": 1, "hydrogen_bonds_taken_from_them": 4, "ωB97M-V_charge_on_them_e": -0.02, "ωB97M-V_chemical_potential_less_that_with_no_outer_waters_kJ_per_mol": 16.0}]}, {"species": "[Si(C₇H₄O₃)(OH)₃]⁻", "spin": "singlet", "coordination_number": 5, "shape": "trigonal bipyramidal", "opposite_each_other": ["OH and carboxyl O of C₇H₄O₃"], "bonds_to_the_centre": [{"donor": "phenolic O of C₇H₄O₃", "B3LYP-D4_lengths_Å": [1.704], "ωB97M-V_bond_orders": [0.6]}, {"donor": "carboxyl O of C₇H₄O₃", "B3LYP-D4_lengths_Å": [1.832], "ωB97M-V_bond_orders": [0.45]}, {"donor": "OH", "B3LYP-D4_lengths_Å": [1.677, 1.681, 1.737], "ωB97M-V_bond_orders": [0.7, 0.69, 0.6]}], "ωB97M-V_charges_e": {"Si": 1.88, "C₇H₄O₃": -1.25, "OH, on average": -0.54}, "most_positive_proton": {"on": "O", "ωB97M-V_charge_e": 0.403, "B3LYP-D4_bond_length_Å": 0.968}, "ωB97M-V_levels_eV": {"highest filled": -8.688, "lowest empty": 0.786}, "ωB97M-V_dipole_D": 10.98, "ωB97M-V_SMD_solvation_energy_kJ_per_mol": -261.2, "CCSD_T1_diagnostic": 0.0142, "B3LYP-D4_zero_point_energy_kJ_per_mol": 373.5, "symmetry_number": 1, "searched": {"relaxations by the learned potential": 220, "constitutions ranked by DFT": 21, "forms that DFT began to relax": 9}, "other_forms": [{"form": "[Si(C₇H₅O₃)(OH)₄]⁻", "spin": "singlet", "shape": "trigonal bipyramidal", "donors": {"phenolic O of C₇H₅O₃": 1, "OH": 4}, "the_ligands'_movable_protons_are_on": {"carboxyl O": 1}, "free_energy_above_it_with_no_outer_waters_kJ_per_mol": {"ωB97M-V": 32.0, "PBE0-D3(BJ)": 29.3, "r²SCAN-D4": 24.1, "LC-ωPBE-D3(BJ)": 33.5}}, {"form": "[SiO(C₇H₄O₃)(OH)]⁻", "spin": "singlet", "shape": "tetrahedral", "donors": {"phenolic O of C₇H₄O₃": 1, "carboxyl O of C₇H₄O₃": 1, "OH": 1, "O": 1}, "free_energy_above_it_with_no_outer_waters_kJ_per_mol": {"ωB97M-V": 25.2, "PBE0-D3(BJ)": 23.2, "r²SCAN-D4": 25.8, "LC-ωPBE-D3(BJ)": 25.0}}], "B3LYP-D4_harmonic_wavenumbers_cm⁻¹": "13i 56 115 145 170 232 272 275 308 329 357 393 410 429 439 448 464 480 522 544 618 631 686 698 716 770 782 821 834 877 895 904 918 946 968 996 1027 1052 1115 1149 1177 1258 1287 1376 1385 1495 1503 1618 1636 1663 3184 3196 3203 3210 3811 3814 3827", "B3LYP-D4_atoms_Å": "Si 0.000 0.000 0.000; O 1.405 -0.165 0.951; C 2.395 -1.078 0.925; C 3.292 -1.092 2.007; C 4.332 -2.015 2.044; C 4.503 -2.942 1.003; C 3.621 -2.925 -0.072; C 2.562 -2.000 -0.130; C 1.653 -1.974 -1.301; O 0.696 -1.093 -1.295; O 1.806 -2.740 -2.264; H 3.148 -0.368 2.812; H 5.020 -2.015 2.894; H 5.320 -3.665 1.035; H 3.739 -3.632 -0.895; O -0.663 1.129 1.141; O -1.172 -1.183 0.228; O -0.110 1.134 -1.231; H -0.537 0.884 2.067; H -1.846 -0.912 0.867; H -0.478 1.972 -0.914", "its_clusters_with_outer_waters": [{"hydrogen_bonds_given_to_the_outer_waters": 2, "hydrogen_bonds_taken_from_them": 5, "ωB97M-V_charge_on_them_e": -0.21, "B3LYP-D4_bonds_to_the_centre_Å": {"phenolic O of C₇H₄O₃": [1.699], "carboxyl O of C₇H₄O₃": [1.82], "OH": [1.674, 1.688, 1.727]}, "ωB97M-V_chemical_potential_less_that_with_no_outer_waters_kJ_per_mol": -1.8}], "the_first_cluster's_B3LYP-D4_atoms_Å": "Si 0.000 0.000 0.000; O 1.488 -0.016 0.821; C 2.523 -0.866 0.660; C 3.473 -0.933 1.692; C 4.552 -1.808 1.595; C 4.707 -2.633 0.469; C 3.775 -2.561 -0.559; C 2.679 -1.681 -0.485; C 1.729 -1.571 -1.614; O 0.763 -0.711 -1.491; O 1.853 -2.233 -2.658; H 3.339 -0.294 2.566; H 5.281 -1.851 2.409; H 5.553 -3.320 0.401; H 3.882 -3.185 -1.448; O -0.793 0.818 1.299; O -0.850 -1.435 0.145; O -0.414 1.258 -1.047; H -0.664 0.446 2.206; H -1.584 -1.467 0.800; H -0.932 1.956 -0.620; O -3.493 0.882 0.658; H -3.519 0.593 -0.289; H -2.534 0.901 0.900; O -1.180 3.426 2.008; H -0.967 2.518 1.679; H -2.086 3.592 1.664; O -2.447 -1.916 4.238; H -3.188 -1.663 4.809; H -2.810 -1.892 3.318; O -2.224 -2.516 -1.915; H -1.703 -2.419 -2.746; H -1.630 -2.166 -1.204; O -0.496 0.034 3.900; H -1.202 -0.626 4.095; H -0.826 0.892 4.254; O -3.630 -0.079 -1.939; H -3.017 0.378 -2.551; H -3.252 -0.988 -1.904; O -3.799 3.585 0.994; H -3.839 4.017 0.127; H -3.782 2.614 0.798; O -1.411 0.746 -3.510; H -0.960 0.983 -2.660; H -1.268 1.497 -4.105; O -0.592 -1.891 -4.090; H 0.280 -1.995 -3.646; H -0.813 -0.940 -3.977; O -3.186 -1.718 1.638; H -3.504 -0.829 1.363; H -3.618 -2.361 1.024; O -4.179 -3.491 -0.239; H -3.562 -3.238 -0.963; H -5.060 -3.253 -0.566; O -1.323 2.606 4.621; H -2.247 2.652 4.911; H -1.325 2.974 3.699"}], "run_times": ["a search by a learned potential (OrbMol-v2, with a cheap continuum), with single points by B3LYP-D4 in C-PCM water in PySCF, 3 runs (3 to 16 atoms): 18 to 310 s each on 8 vCPUs (AMD EPYC).", "relaxation of the likeliest forms by B3LYP-D4 in C-PCM water, in PySCF, 2 runs (3 to 11 atoms): 17 to 200 s each on 4 vCPUs (AMD EPYC).", "a search by a learned potential (OrbMol-v2, with a cheap continuum), with single points and forces by B3LYP-D4 in C-PCM water in PySCF (14 atoms): 115 s on 8 vCPUs (AMD EPYC).", "vibrations by B3LYP-D4 in C-PCM water, in PySCF, 3 runs (3 to 11 atoms): 5 to 208 s each on 4 vCPUs (AMD EPYC).", "def2-TZVPD single points in PySCF, in four functionals in SMD water, and in ωB97M-V also in C-PCM and a vacuum, 8 runs (3 to 21 atoms): 11 to 1,593 s each on 4 vCPUs (AMD EPYC, Intel Xeon).", "a search for forms with more bound waters by a learned potential (OrbMol-v2, with a cheap continuum), with single points by B3LYP-D4 in C-PCM water in PySCF, 2 runs (14 to 24 atoms): 29 to 61 s each on 8 vCPUs (AMD EPYC, Intel Xeon).", "a search of outer waters by a learned potential (OrbMol-v2, with a cheap continuum), 8 runs (44 to 57 atoms): 559 to 1,346 s each on 32 vCPUs (AMD EPYC, Intel Xeon).", "relaxation with outer waters by B3LYP-D4 in C-PCM water, in PySCF, 8 runs (44 to 57 atoms): 455 to 1,216 s each on 16 vCPUs (AMD EPYC).", "def2-TZVPD single points in PySCF, in three functionals in SMD water, 7 runs (44 to 52 atoms): 587 to 1,363 s each on 16 vCPUs (AMD EPYC, Intel Xeon).", "vibrations with outer waters by B3LYP-D4 in C-PCM water, in PySCF, 11 runs (44 to 57 atoms): 1,438 to 2,046 s each on 32 vCPUs (AMD EPYC, Intel Xeon).", "relaxation of the likeliest forms by B3LYP-D4 in C-PCM water, in PySCF, 2 runs (16 to 24 atoms): 195 to 527 s each on 8 vCPUs (AMD EPYC).", "vibrations by B3LYP-D4 in C-PCM water, in PySCF, 4 runs (16 to 24 atoms): 162 to 621 s each on 16 vCPUs (AMD EPYC, Intel Xeon).", "a search by a learned potential (OrbMol-v2, with a cheap continuum), with single points and forces by B3LYP-D4 in C-PCM water in PySCF (27 atoms): 708 s on 16 vCPUs (AMD EPYC).", "def2-TZVPD single points in PySCF, in four functionals in SMD water, and in ωB97M-V also in C-PCM and a vacuum (24 atoms): 594 s on 8 vCPUs (Intel Xeon).", "def2-TZVPD single points in PySCF, in three functionals in SMD water (57 atoms): 835 s on 32 vCPUs (AMD EPYC)."]}